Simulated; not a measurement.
{"formula": "Ag4SnBr6", "space_group": "Cm", "property": "Mössbauer parameters", "of": {"nucleus": "119Sn"}, "method": {"name": "r²SCAN+rVV10", "program": "dft", "known_error": "In our tests its isomer shifts missed 27 measured ones by 0.12 mm/s on average, and its splittings were typically a quarter off, and too large for tin(II)."}, "notes": ["The parameters are for atoms at rest. Velocities are for the γ ray of 23.87 keV. The splitting has the sign of eQVzz, for the excited level's tabulated quadrupole moment Q of −132 mb (Stone, IAEA, INDC(NDS)-0833, 2021).", "The isomer shift is against CaSnO₃ or SnO₂, from the density at the nucleus by a straight line that is fitted to the measured shifts of 27 sites. How well it ranks similar crystals hasn't been tested.", "Spin–orbit coupling is left out, which can move the gradients at and beside Sn. In our tests it moved some heavy elements' by next to nothing, and Bi's in Bi₂Se₃ by over half.", "The remaining notes are on the crystal's structure and ground state.", "The crystal's structure is within 0.1 Å of space group Amm2.", "r²SCAN+rVV10 puts Cu's and Ag's filled d levels too high, so such a compound's gap is typically 1 to 2 eV too narrow, and can close."], "caution": "The crystal's structure or ground state is in some doubt; see the notes after the results.", "values": {"sites": {"Sn": {"isomer_shift_mm_per_s": 4.03, "quadrupole_splitting_mm_per_s": -0.45, "Vzz_1e21_V_per_m2": 5.39, "asymmetry": 0.25, "Vzz_axis": "along b (towards a neighbouring Br)"}}}, "structure": {"cell": {"a": 5.809, "b": 17.326, "c": 5.759, "beta": 90.19}, "sites": [["Ag", "4b", 0, 0.1625, 0], ["Ag", "4b", 0.0005, 0.3299, 0.4999], ["Sn", "2a", 0.4784, 0, 0.9955], ["Br", "2a", 0.4916, 0, 0.4878], ["Br", "2a", 0.9594, 0, 0.9958], ["Br", "4b", 0.4961, 0.1718, 0.999], ["Br", "4b", 0.4986, 0.3321, 0.4992]], "relaxed_in": "r²SCAN+rVV10", "starting_structure": "a calculated one from the Alexandria database"}, "ground_state": {"method": "r²SCAN+rVV10", "program": "dft", "energy_above_hull_meV_per_atom": 35, "magnetic_order": "none"}, "notes_on_the_results": {"notes": ["By Löwdin's projections, Sn's valence shell holds 1.92 s and 1.54 p electrons, of which the p orbital along the axis of Vzz holds 0.49 electrons, and the two across it 0.52 each on average. These counts move charge from anions to cations, so they compare only between sites with like neighbours, and to about 0.03 electron. In our tests an imbalance of under 0.2 electron followed the gradient poorly. In a few test crystals an s electron was worth about +3.6 mm/s of shift, and a p electron −0.4.", "The remaining notes are on the crystal's structure and ground state.", "The crystal's relaxation moved far from the starting structure.", "The crystal's relaxation began in space group P1 with 11 atoms in the primitive cell, and ended within 0.03 Å of the higher symmetry of space group Cm."]}, "run_times": {"this_property": ["r²SCAN+rVV10 single point with electric field gradients (11 atoms, 150 k-points): 26 s on 16 vCPUs (Intel Xeon).", "r²SCAN+rVV10 single point (11 atoms, 150 k-points): 41 s on 16 vCPUs (Intel Xeon).", "Together these used 18 vCPU-minutes."]}}